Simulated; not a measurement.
{"formula": "K2NaZnH5", "space_group": "I4/mcm", "property": "Bader charges", "method": {"name": "r²SCAN, with Bader's analysis of the density", "program": "our DFT code", "known_error": "In our tests on over 100 crystals, our DFT code's and VASP's mean charges of an element differed by 0.01 e in the median, and by about 0.3 e at most, in perchlorates, where our DFT code's match a calculation with all the electrons."}, "notes": ["Sites are numbered by element in the order of the structure's list, and are given only where an element's atoms differ by 0.05 e or more.", "A Bader charge is not an oxidation state: in a salt it's usually smaller, and in an alloy it also counts how the atoms share the space.", "Our own script averages the atoms' charges, and gives any maximum of the density on a bond between two like atoms of a non-metal or metalloid to those atoms.", "The remaining notes are on the crystal's structure and ground state.", "The gap in r²SCAN is typically 20 to 30% too narrow, by our tests."], "values": {"mean_charges_e": {"K": 0.78, "Na": 0.88, "Zn": 0.57, "H": -0.6}, "charges_of_unlike_sites_e": {"H1": -0.79, "H2": -0.56}, "mean_basin_volumes_Å3": {"K": 20.9, "Na": 12.4, "Zn": 17.0, "H": 14.9}}, "structure": {"cell": {"a": 7.46, "c": 10.483}, "sites": [["K", "8h", 0.1813, 0.6813, 0], ["Na", "4a", 0, 0, 0.25], ["Zn", "4b", 0, 0.5, 0.25], ["H", "4c", 0, 0, 0], ["H", "16l", 0.1259, 0.6259, 0.3402]], "relaxed_in": "r²SCAN", "starting_structure": "a calculated one from the Alexandria database"}, "ground_state": {"method": "r²SCAN", "program": "our DFT code", "energy_above_hull_meV_per_atom": 62, "magnetic_order": "none"}, "run_times": {"this_property": ["Our DFT code, r²SCAN single point with Bader charges (18 atoms, 5×5×5 k-mesh): 8 s on 4 vCPUs (AMD EPYC)."]}}